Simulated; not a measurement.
{"formula": "AlCrSe3", "space_group": "Pnma", "property": "magnetic ordering temperature, exchange couplings and magnons", "method": {"name": "r²SCAN fit to collinear orders' energies, with a classical Monte Carlo", "program": "The DFT code and UppASD 6.0.2", "known_error": "On insulators in our tests, it came within a quarter of the measured ordering temperature for 8 of 17, and was mostly too high."}, "notes": ["These values belong to the calculated collinear order, which may well not be the real one, and another order would have others.", "The couplings are from the energies of collinear orders, with the relaxed crystal held. 18 runs were made, in cells of up to 60 atoms. The k-meshes have 24 to 72 points.", "The Curie–Weiss temperature is much rougher than an ordering temperature, and can have the wrong sign where couplings compete.", "A coupling's neighbours are the number of such pairs that an atom of its first site has, on average.", "With the same couplings, quantum spins S would have mean-field and Curie–Weiss temperatures (S + 1)/S times as large as these classical ones.", "For Cr, Mn, Fe and Ni, r²SCAN's couplings are about 1.2 to 2.2 times too strong (judging by Alaei et al., arXiv:2504.15764). Classical spins order too low, which partly hides that in the temperature.", "The remaining notes are on the crystal's structure and ground state.", "r²SCAN can choose the wrong magnetic order, or give one to a crystal that really has none."], "caution": "The crystal's structure or ground state is in some doubt; see the notes after the results.", "structure": {"cell": {"a": 10.248, "b": 3.756, "c": 12.445}, "sites": [["Al", "4c", 0.2324, 0.25, 0.2072], ["Cr", "4c", 0.4038, 0.25, 0.8897], ["Se", "4c", 0.2656, 0.25, 0.3947], ["Se", "4c", 0.4077, 0.25, 0.6802], ["Se", "4c", 0.4252, 0.25, 0.0961]], "relaxed_in": "r²SCAN", "starting_structure": "a guess, made by putting other elements into another crystal's structure, and relaxing or resizing it with learned potentials"}, "values": {"curie_temperature_K": 45, "mean_field_temperature_K": 180, "curie_weiss_temperature_K": 180, "model_keeps_the_order": true, "magnon_bandwidth_meV": 57, "spin_wave_stiffness_meV_Å2": 20, "exchange_stiffness_pJ_per_m": 0.2, "mean_spins_with_what_they_induce_μB": {"Cr": 3.0}, "chief_couplings": [{"pair": "Cr–Cr", "distance_Å": 3.76, "neighbours": 2, "J_meV": 16.8}, {"pair": "Cr–Cr", "distance_Å": 3.87, "neighbours": 2, "J_meV": 7.9}, {"pair": "Cr–Cr", "distance_Å": 6.19, "neighbours": 2, "J_meV": -0.6}, {"pair": "Cr–Cr", "distance_Å": 6.57, "neighbours": 2, "J_meV": -0.23}, {"pair": "Cr–Cr", "distance_Å": 7.22, "neighbours": 4, "J_meV": 0.28}, {"pair": "Cr–Cr", "distance_Å": 7.24, "neighbours": 4, "J_meV": 0.24}, {"pair": "Cr–Cr", "distance_Å": 7.51, "neighbours": 2, "J_meV": -1.7}]}, "ground_state": {"method": "r²SCAN", "program": "dft", "energy_above_hull_meV_per_atom": 0, "magnetic_order": "ferromagnetic", "kind_of_order_is_decided_in_this_method": false}, "notes_on_the_results": {"notes": ["They are fitted to E = −Σ J e·e over pairs of unit vectors, so a positive J favours parallel spins. There are 7 couplings, out to 7.5 Å, which take in those of longer bonds. The fit misses the energies by 0.07 meV per spin, where those energies span 43 meV per spin.", "All of one atom's couplings add up to: Cr +46.5 meV.", "In the model this order is stable against every small turn, so no spiral, canting or other order lies lower.", "The magnons are from linear spin-wave theory without anisotropy. Their stiffness is the geometric mean of three principal values that run from 6.4 to 120 meV Å².", "The remaining notes are on the crystal's structure and ground state.", "The magnetic order is undecided, since the lowest states are too close to rank with confidence.", "Without a U, the gap in r²SCAN of a compound with moments on an open d shell can be several times too narrow."]}, "run_times": {"this_property": ["r²SCAN single point, 11 runs (spin-polarised): from 1.7 min (20 atoms, 72 k-points) to 7.2 min (40 atoms, 40 k-points) on 4 vCPUs (Intel Xeon), summing to 30 min.", "r²SCAN single point, 7 runs (spin-polarised): from 74 s to 4.7 min (both of those: 60 atoms, 24 k-points) on 16 vCPUs (Intel Xeon), summing to 20 min.", "UppASD, classical Heisenberg Monte Carlo temperature scan with the model's ground state and spin waves (4 spins and 36 couplings per cell, supercells of some thousands of spins): 25 s on 16 vCPUs (AMD EPYC).", "Together these used 7.5 vCPU-hours."]}}